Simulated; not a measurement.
{"property": "capture of carriers at a defect's level", "host": "α-Al₂O₃", "formula": "Al2O3", "space_group": "R-3c", "defect": "Hg on a site of Al", "symbol": "Hg_Al", "level": "(-1/-2)", "series": ["Capture at the levels of Hg_Al in α-Al₂O₃", "Capture at the (-1/-2) level of Hg_Al in α-Al₂O₃, alone and with a neighbouring defect", "Capture at the (-1/-2) level of defects on a site of Al in α-Al₂O₃", "Capture at the (-1/-2) level of Hg on a cation's site, in several hosts"], "method": "Every value is calculated by DFT, and not measured, in our plane-wave PAW DFT code. Each is under its method's name: the screened hybrid HSE06; DD-r²SCAN, which is r²SCAN with a share of 1/ε∞ = 0.322 of unscreened exact exchange; the middle-range hybrid HISS; or plain r²SCAN, whose gap is too narrow. The cell has 190 sites, on r²SCAN's lattice, with one mean-value k-point and smooth cutoffs centred on 510 eV (HSE06 and HISS) and 540 eV (DD-r²SCAN and r²SCAN). Each charge's start came from a search of many sites, shapes and spins in r²SCAN and HSE06. HSE06 relaxed those starts. To find two states that a downhill path joins, one charge's structure is then given the other charge and relaxed. Each method relaxed both states at those spins, and followed each along the line through the minima, with closed shells kept unpolarised. Lower electronic states were searched for at both minima's structures, and not at the other points. The points take a looser SCF tolerance than the default, which moved a test's energy by under 0.2 meV. Where the carrier leaves its orbital on the defect, the difference of the two curves is extended as a straight line. Levels have Kumagai and Oba's correction (Phys. Rev. B 89, 195205), and count from that method's own band edges. The ions beyond the cell are added, as a second vibration that a point charge displaces, to the relaxation energies, Huang–Rhys factors, light, barriers and cross-sections. Cross-sections follow Alkauskas, Yan and Van de Walle (Phys. Rev. B 90, 075202), on each method's anharmonic curves. All take HSE06's electron–phonon coupling with the bands within 26 meV of the edge, uncorrected for the cell's charge, and a point charge's Sommerfeld factor at HSE06's harmonic mean mass. That analysis is by our own code. There is no spin–orbit coupling, dispersion term, vibrational entropy or narrowing of the gap by vibrations.", "lab_check": {"result": "This kind missed most of the marks that were set before it was compared with measurements. Only its levels passed. The figures are HSE06's, mostly for Si, Ge and GaN, and no gate oxide or silicon nitride was checked.", "levels": "Passed in HSE06 and DD-r²SCAN, and missed in the other two. 55 of 57 were found, and missed by 0.13 eV on average (10% of the gap), and by up to 0.67. DD-r²SCAN's missed by 0.13, HISS's by 0.18 and r²SCAN's by 0.28. Differences within a host missed by 0.14 eV, which is 90% of their mean size, though those over 0.2 eV had the right sign in 93% of pairs. The only three in oxides (Ga₂O₃ and ZnO) were all about 0.4 eV too shallow (34 to 71% of their depth). HSE06's gaps of GaN and AlN are 8% too narrow, and the other hybrids' 5 to 16% too wide. Oxides' gaps may be further off.", "relaxation_energies": "Missed. 20 were too large by 0.17 eV on average (53% of the measured mean), as an offset and not a factor, and the other hybrids' were larger still. In GaN about 0.07 eV of that comes from how the measured ones are defined. Changes within a host were good to 28%, and those over 0.1 eV had the right sign in 96% of pairs. Ten phonon energies were 37% too low, largely as they leave out the ions beyond the cell.", "light": "Missed. All 16 energies were too low, by 0.45 eV on average (17%; DD-r²SCAN's missed by 12% and HISS's by 11%) and by up to 1.3 in ZnO, though changes over 0.2 eV within a host all had the right sign. Ten widths in GaN were within 11% on average, but their order was unreliable.", "cross_sections": "Missed badly. 30 of 44 got a value. The 16 that release under three times their relaxation energy were off by a median factor of 10, and by up to 10⁵. The other 14 were off by a median factor of about 6,000, and by up to 10¹⁰ or more, nearly all too low, as were all 7 at attractive centres.", "barriers": "Missed. The cross-sections' own had a value for only 11, which missed by 0.02 eV on average, or as much as their size. Of the 16 classical barriers on the curves, 8 were under 0.1 eV, and the rest were 0.12 to 2.3 eV. So a high barrier or a small cross-section here doesn't show that the real capture is slow."}, "known_error": "A random sample, of 69 levels of 25 defects, was repeated in HSE06 in a cell about twice as large, at one k-point. In gaps over 2 eV the levels moved by 0.3% of the gap on average, the relaxation energies by 1.5% of their mean and the barriers by 5% of theirs. In narrower gaps those were 1.3%, 7% and 27%, the last mostly in a few cases. Cross-sections typically moved under twofold, but at worst by over 10⁵ (in Ge). By the later, fuller set of those repeats, about one in nine distances between the minima, and one in seven Huang–Rhys factors, moved by 10% or more. Searching 26 crossings in all coordinates changed their barriers by about 20% of their mean, and lowered 5 by over 0.1 eV. In a small cell, VASP's HSE06 repeated 172 sums of the two relaxation energies to 0.3% of their mean in the wider gaps, and to 0.5% in the narrower. In one more it ended in another electronic state, and was 55% higher. A barrier that rests on an extended curve is rough. Searching 47 defects again, with three times the random moves, found a state that was over 0.1 eV lower at 5 of their 154 stable charges (3%), all in oxides.", "definitions": "Q is the mass-weighted distance along the straight line from the higher charge's minimum (x = 0) to the lower's (x = 1). A charge's relaxation energy is its energy at the other's structure above its own minimum. Its phonon energy is from the cell's curvature along Q about that minimum, and its Huang–Rhys factor counts the phonons in its relaxation. A barrier on the curves is the least classical energy at which the two states meet, with the carrier at its band's edge. Tunnelling or a crossing off the line can make a real activation energy far lower, and a repulsive centre's field adds to it. Marcus's is (released − λ)²/4λ, for the mean relaxation energy λ, where the two are within twofold. A capture is inverted if it releases more than the final charge's relaxation energy. Light's energies are vertical ones, between the level and that band's edge. They're given where they lie in the gap and both charges keep the carrier on the defect, and don't show that it glows. A width is at half height, for a Gaussian. It takes one vibration along the line for all those in the cell, and so is narrower than they would give wherever soft and stiff ones both take part. A cross-section is for direct capture by many phonons alone, into one final structure, and is the coefficient over √(3kT/m), with the density-of-states mass. It leaves out capture through excited or hydrogen-like states, other vibrations, Auger capture and light, so a real one can be far larger. The carrier is taken to be in its band, though many oxides trap holes by themselves. A host's atom between the sites, with an empty site beside it, has sometimes just swung aside by about 1 Å, with its bonds whole. A small v is a vacancy.", "band_gap_eV": {"HSE06": 8.11, "DD-r²SCAN": 10.15, "HISS": 9.45, "r²SCAN": 7.15}, "level_above_valence_band_eV": {"HSE06": 7.35, "DD-r²SCAN": 8.52, "HISS": 8.2, "r²SCAN": 6.45}, "distance_between_the_minima_u½Å": {"HSE06": 2.22, "DD-r²SCAN": 2.17, "HISS": 2.17, "r²SCAN": 2.13}, "longest_move_of_an_atom_Å": {"HSE06": 0.13, "DD-r²SCAN": 0.13, "HISS": 0.13, "r²SCAN": 0.12}, "part_of_each_relaxation_energy_from_ions_beyond_the_cell_eV": 0.39, "states": [{"charge": -1, "net_spin_μB": 0, "structure_in_HSE06": "One Hg lies 0.46 Å from a 6-fold site of Al, with 6 O at 2.06 to 2.46 Å.", "relaxation_energy_eV": {"HSE06": 1.39, "DD-r²SCAN": 1.47, "HISS": 1.5, "r²SCAN": 1.34}, "phonon_energy_meV": {"HSE06": 42, "DD-r²SCAN": 45, "HISS": 46, "r²SCAN": 43}, "Huang_Rhys_factor": {"HSE06": 27.0, "DD-r²SCAN": 28.0, "HISS": 28.0, "r²SCAN": 26.0}}, {"charge": -2, "net_spin_μB": 1, "structure_in_HSE06": "One Hg lies 0.59 Å from a 6-fold site of Al, with 6 O at 2.17 to 2.60 Å.", "relaxation_is_a_rough_one_from_an_extended_curve_in": "r²SCAN", "relaxation_energy_eV": {"HSE06": 1.25, "DD-r²SCAN": 1.41, "HISS": 1.44, "r²SCAN": 1.22}, "phonon_energy_meV": {"HSE06": 39, "DD-r²SCAN": 42, "HISS": 43, "r²SCAN": 40}, "Huang_Rhys_factor": {"HSE06": 26.0, "DD-r²SCAN": 28.0, "HISS": 28.0, "r²SCAN": 24.0}}], "electron_capture": {"reaction": "Hg_Al(-1) + e⁻ → Hg_Al(-2)", "centre": "repulsive", "energy_released_eV": {"HSE06": 0.76, "DD-r²SCAN": 1.63, "HISS": 1.25, "r²SCAN": 0.7}, "barrier_rests_on_an_extended_curve_in": "DD-r²SCAN and r²SCAN", "barrier_on_the_curves_eV": {"HSE06": 0.06, "DD-r²SCAN": 0.01, "HISS": 0.01, "r²SCAN": 0.06}, "Marcus's_barrier_eV": {"HSE06": 0.06, "DD-r²SCAN": 0.01, "HISS": 0.01, "r²SCAN": 0.07}, "emitted_light_eV": {"DD-r²SCAN": 0.22}, "absorbed_light_that_frees_the_carrier_eV": {"HSE06": 2.15, "DD-r²SCAN": 3.1, "HISS": 2.75, "r²SCAN": 2.03}, "direct_multiphonon_cross_section_at_300_K_cm²": {"HSE06": 3.5e-16, "DD-r²SCAN": 1.5e-15, "HISS": 1.5e-15, "r²SCAN": 2.6e-16}, "its_range_among_the_hybrids_in_decades": 0.6, "in_HSE06": {"coupling_eV_per_u½Å": 0.19, "coupling_taken_at": "Hg_Al(-2)", "Sommerfeld_factor_at_300_K": 0.011, "coefficient_at_300_K_cm³_per_s": 6.6e-09, "cross_section_cm²": {"150 K": 7.8e-17, "450 K": 7.2e-16}, "its_activation_energy_near_300_K_eV": 0.05}}, "hole_capture": {"reaction": "Hg_Al(-2) + h⁺ → Hg_Al(-1)", "centre": "attractive", "energy_released_eV": {"HSE06": 7.35, "DD-r²SCAN": 8.52, "HISS": 8.2, "r²SCAN": 6.45}, "barrier_on_the_curves_eV": {"HSE06": "over 2.5", "DD-r²SCAN": "over 2.5", "HISS": "over 2.5", "r²SCAN": "over 2.5"}, "Marcus's_barrier_eV": {"HSE06": "over 2.5", "DD-r²SCAN": "over 2.5", "HISS": "over 2.5", "r²SCAN": "over 2.5"}, "emitted_light_eV": {"HSE06": 5.97, "DD-r²SCAN": 7.05, "HISS": 6.7, "r²SCAN": 5.12}, "its_width_at_0_K_eV": {"HSE06": 0.68, "DD-r²SCAN": 0.7, "HISS": 0.7, "r²SCAN": 0.67}, "absorbed_light_that_frees_the_carrier_eV": {"DD-r²SCAN": 9.93}, "doubts_on_the_cross_section": "In HSE06 the capture releases over three times its relaxation energy, where one vibration gives far too little, and other routes usually take over. An attractive centre often captures much faster through its hydrogen-like states.", "direct_multiphonon_cross_section_at_300_K_cm²": {"HSE06": "under 1e-24", "DD-r²SCAN": "under 1e-24", "HISS": "under 1e-24", "r²SCAN": "under 1e-24"}, "in_HSE06": {"coupling_eV_per_u½Å": 0.019, "coupling_taken_at": "Hg_Al(-1)", "Sommerfeld_factor_at_300_K": 31.0}}, "agreement_between_methods": {"the_level_lies": {"in the gap's upper half": "HSE06, DD-r²SCAN, HISS and r²SCAN"}, "the_lower_barrier_on_the_curves_is": {"the electron's": "HSE06, DD-r²SCAN, HISS and r²SCAN"}, "the_electron's_capture_is": {"not inverted": "HSE06, HISS and r²SCAN", "inverted": "DD-r²SCAN"}, "the_hole's_capture_is": {"inverted": "HSE06, DD-r²SCAN, HISS and r²SCAN"}, "range_of_λ_among_the_hybrids_as_percent_of_its_mean": 10}, "atoms_in_HSE06": {"orbital_that_takes_the_carrier": "By Löwdin's projections at x = 0.5 and one k-point, which can make like atoms differ, it has 44% on Hg1 (mostly s), 8% on O2 (mostly p), 8% on O3 (mostly p) and 8% on O1 (mostly p), and 3% on the half of the atoms that is furthest from the defect.", "bonds_and_near_distances_that_change_most_Å_from_-1_to_-2": ["O4–Hg1 2.459 → 2.599", "O5–Hg1 2.459 → 2.599", "O6–Hg1 2.459 → 2.599", "O1–Hg1 2.065 → 2.167", "O3–Hg1 2.065 → 2.167", "O2–Hg1 2.065 → 2.167"], "columns": "atom | place at x = 0, in Å from the defect's middle | move to x = 1, in Å | moments at x = 0 and 1, in μB | Bader charges likewise", "nearest_atoms": ["Hg1 | 0.00 0.00 0.00 | 0.00 0.00 -0.13 | 0.00 0.40 | 1.11 0.57", "O1 | -1.11 1.69 -0.41 | -0.07 0.11 0.02 | 0.00 0.10 | -1.57 -1.63", "O2 | -0.91 -1.81 -0.41 | -0.06 -0.11 0.02 | 0.00 0.10 | -1.57 -1.63", "O3 | 2.02 0.12 -0.41 | 0.13 0.01 0.02 | 0.00 0.10 | -1.57 -1.63", "O4 | 0.82 1.33 1.90 | 0.01 0.01 0.04 | 0.00 0.02 | -1.67 -1.69", "O5 | -1.56 0.04 1.90 | -0.01 0.00 0.04 | 0.00 0.02 | -1.67 -1.69", "O6 | 0.74 -1.37 1.90 | 0.01 -0.01 0.04 | 0.00 0.02 | -1.67 -1.69"]}, "curves_in_HSE06": {"columns": "x | Q in u½Å | the cell's energy in eV above its own minimum, of Hg_Al(-1) | of Hg_Al(-2). Brackets mark a point that the curve leaves out, as one charge's electrons are changing their state there or before it, and a dash one that wasn't obtained.", "points": ["-1.52 | -3.37 | 2.604 | –", "-1.12 | -2.50 | 1.405 | –", "-0.74 | -1.65 | 0.607 | (2.061)", "-0.37 | -0.82 | 0.146 | (1.439)", "0.00 | 0.00 | 0.000 | 0.859", "0.25 | 0.56 | 0.065 | 0.501", "0.50 | 1.11 | 0.257 | 0.226", "0.75 | 1.67 | 0.568 | 0.057", "1.00 | 2.22 | 0.993 | 0.000", "1.39 | 3.10 | 1.873 | 0.139", "1.82 | 4.04 | 3.095 | 0.593", "2.27 | 5.04 | 4.646 | 1.390", "2.75 | 6.11 | 6.586 | 2.587"]}, "host_crystal": {"primitive_cell_Å": ["-4.7596 0.0000 0.0000", "2.3798 -4.1219 0.0000", "-2.3798 1.3740 4.3321"], "supercell_matrix": [[-2, -3, -1], [0, 2, -1], [3, 0, -1]], "nearest_image_Å": 12.7, "means_over_directions_in_r²SCAN": {"optical_permittivity": 3.1, "static_permittivity": 10.1, "mean_longitudinal_optical_phonon_meV": 108}, "masses_of_one_band_and_valley_in_HSE06": {"electron": {"density_of_states": 0.38, "harmonic_mean": 0.38}, "hole": {"density_of_states": 2.1, "harmonic_mean": 0.9}}}, "run_times": ["HSE06 relaxation and search for lower electronic states in our DFT code, 3 runs (190 atoms): 17 to 23 s each on one H100.", "HSE06 in our DFT code: both charges' relaxations, the points of both curves, and the searches for lower electronic states (190 atoms): 137 s on one H100.", "HSE06 relaxation of the perfect supercell, and band edges in the primitive cell, in our DFT code (190 atoms): 22 s on one H200.", "HSE06 electron–phonon couplings with the band edges in our DFT code (190 atoms): 112 s on one H100.", "DD-r²SCAN in our DFT code: both charges' relaxations, the points of both curves, and the searches for lower electronic states (190 atoms): 168 s on one H100.", "DD-r²SCAN relaxation of the perfect supercell, and band edges in the primitive cell, in our DFT code (190 atoms): 14 s on one H200.", "HISS in our DFT code: both charges' relaxations, the points of both curves, and the searches for lower electronic states (190 atoms): 169 s on one H100.", "HISS relaxation of the perfect supercell, and band edges in the primitive cell, in our DFT code (190 atoms): 28 s on one H200.", "r²SCAN in our DFT code: both charges' relaxations, the points of both curves, and the searches for lower electronic states (190 atoms): 570 s on 32 vCPUs (AMD EPYC 9755).", "r²SCAN relaxation of the perfect supercell, and band edges in the primitive cell, in our DFT code (190 atoms): 12 s on 32 vCPUs (AMD EPYC)."]}